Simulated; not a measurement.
{"formula": "AgCuCdSiS4", "space_group": "I-4", "property": "dielectric response", "method": {"name": "r²SCAN perturbation theory, at 0 K", "program": "dft"}, "notes": ["In our tests on crystals that have gaps under 1.5 eV and no Pb or Bi, the electronic permittivity was up to 40% off.", "Our six compounds of Cu had electronic permittivities 15 to 38% too high.", "The indices and the reflectance, at normal incidence, hold well below the gap and above the vibrations, and the polarisability is by Clausius and Mossotti's relation. A single permittivity is a mean over directions, and the single index and the reflectance follow from the mean electronic permittivity. The principal indices are listed lowest first, and the birefringence is their spread.", "Tensors have x along a and y in the plane of a and b, and a Born tensor is that of the atom at its site's listed position, with a row for each direction of the field.", "The listed frequencies are harmonic, at Γ and transverse, with each degenerate set given once. Stability away from Γ wasn't calculated.", "The static permittivity is for a cell that keeps its shape, so it leaves out any part from a piezoelectric strain.", "The remaining notes are on the crystal's structure and ground state.", "r²SCAN puts Cu's and Ag's filled d levels too high, so such a compound's gap is typically 0.6 to 1.1 eV too narrow, and can close."], "caution": "Some of these results are doubtful; see the notes after them.", "values": {"static_permittivity": 9.46, "electronic_permittivity": 6.46, "ionic_permittivity": 3.01, "refractive_index": 2.54, "principal_refractive_indices": [2.536, 2.544, 2.544], "birefringence": 0.007, "reflectance_below_the_gap": 0.189, "electronic_polarisability_Å3_per_formula_unit": 25.3, "static_permittivity_tensor": [[9.95, 0, 0], [0, 9.95, 0], [0, 0, 8.5]], "electronic_permittivity_tensor": [[6.47, 0, 0], [0, 6.47, 0], [0, 0, 6.43]], "born_charges_e": [{"site": "Ag", "mean": 0.98, "tensor": [[0.98, -0.07, 0], [0.07, 0.98, 0], [0, 0, 0.98]]}, {"site": "Cu", "mean": 0.75, "tensor": [[0.75, 0.13, 0], [-0.13, 0.75, 0], [0, 0, 0.76]]}, {"site": "Cd", "mean": 2.37, "tensor": [[2.68, 0.04, 0], [-0.04, 2.68, 0], [0, 0, 1.75]]}, {"site": "Si", "mean": 2.99, "tensor": [[3.0, -0.01, 0], [0.01, 3.0, 0], [0, 0, 2.96]]}, {"site": "S", "mean": -1.77, "tensor": [[-1.85, 0.71, 0.37], [0.76, -1.86, -0.31], [0.37, -0.22, -1.61]]}], "infrared_active_frequencies_cm-1": [46, 59, 83, 94, 160, 172, 245, 279, 289, 304, 476, 497], "permittivity_that_each_adds": [0.32, 0.01, 0.08, 0.1, 0.29, 1.02, 0.09, 0.22, 0.08, 0.01, 0.56, 0.22], "other_optical_frequencies_cm-1": [258, 284, 384], "highest_polar_longitudinal_frequency_cm-1": 523}, "structure": {"cell": {"a": 5.555, "c": 10.663}, "sites": [["Ag", "2a", 0, 0, 0], ["Cu", "2b", 0, 0, 0.5], ["Cd", "2c", 0, 0.5, 0.25], ["Si", "2d", 0, 0.5, 0.75], ["S", "8g", 0.1992, 0.2644, 0.6291]], "relaxed_in": "r²SCAN", "starting_structure": "a calculated one from the Open Quantum Materials Database"}, "ground_state": {"method": "r²SCAN", "program": "dft", "energy_above_hull_meV_per_atom": 11, "magnetic_order": "none"}, "notes_on_the_results": {"notes": ["The k-mesh may be coarse for the vibrations. It wasn't refined further, since a small error in their forces would change the static permittivity by under 4%.", "The least direct gap is only 1.27 eV in r²SCAN, whose gaps are usually too narrow, so the electronic permittivity and the figures that follow from it may be too large. In our tests r²SCAN's ε∞ was 7% above measurement in GaAs, but 29% in Cu₂O, whose band edge has d states.", "Of the 3.01 that the ions add to the mean permittivity, 1.02 comes from the vibration at 172 cm⁻¹ (kinetic energy 44% S, 18% Cd, 16% Cu and 15% Si), 0.56 from that at 476 cm⁻¹ (61% Si and 39% S) and 0.32 from that at 46 cm⁻¹ (41% Cd, 37% Ag and 14% S). The polar vibrations' mean frequency, weighted by what each adds and taken over inverse squares, is 113 cm⁻¹.", "The lowest optical vibration's kinetic energy is 41% Cd, 37% Ag and 14% S, and the highest one's 64% Si and 36% S."], "on_the_method": {"known_error": "In our tests against measurements, in r²SCAN, electronic permittivities over 5, in transition metals' compounds, were typically 16% too high (12 crystals), and static ones under 20 in those compounds were 13% off (10, mostly measured at room temperature)."}}, "run_times": {"this_property": ["r²SCAN DFPT Γ-point phonons, permittivity and Born charges with their ground state (8 atoms, 128 k-points, 128-point k-mesh for the density and further k-points of its own for the field's response): 43 s on 16 vCPUs (AMD EPYC)."]}}